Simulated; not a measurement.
{"material": "amorphous SiO₂/largely crystalline HfO₂ with an oxide layer of 75% U and 25% B", "family": "dipole layers between amorphous silica and largely crystalline hafnia", "design": {"dopant": "U", "codopant": "B", "share": 25}, "added_cations_1e14_per_cm2": {"B": 1.81, "U": 5.44}, "method": "Learned potentials made this structure. NEP89 quenched the two films, and PET-MAD relaxed them, and then, with every mass set to 25 u, melted the middle of the stack at 5000 K, held it at 3200 K for 4.5 ps, cooled it to 1400 K in 9 ps and then to 100 K, and relaxed it. r²SCAN at 500 eV (PAW, Γ point, dipole correction) then relaxed it for up to 12 steps, towards 0.12 eV/Å. Atoms tagged 0 stayed where the potentials put them, and those tagged 2 moved as one body. The undoped stacks' and crystalline oxides' values were calculated beforehand in the DFT code, with the same PAW files. A threshold shift is the vacuum step of a blank, which is the same stack with a layer of HfO₂, less this stack's.", "check_against_measurements": "This method missed its check: for six elements, differences between mean shifts were 0.32 V off, where 0.25 was allowed and predicting no change gives 0.44. That supports a large change's direction, and not its size. The other quantities are unchecked. No measured shift was compared for B. No measured shift was compared for U.", "limits": "There is no silicon channel, gate metal or fixed charge, and the layer was put at the interface by hand. The potentials have no explicit long-range electrostatics. PET-MAD's energies favour large dipoles more than r²SCAN's do, so it probably exaggerates differences between layers. The slab's free faces can set its gap. The melt's height is fixed by an assumed volume for each oxide, which the added thickness mostly repeats.", "note": "This is one small glass. Its step scatters from glass to glass by 0.6 to 1.2 V, depending on the layer, so only the mean of many is a prediction. A state's shares are as the DFT code divides it among the atoms, and another division would give other shares.", "zero_of_the_shifts": "The blank only adds HfO₂ to HfO₂, which should shift nothing, yet its vacuum step lies 0.26 ± 0.05 V from that of the stack with no layer, for an unknown cause. So the zero of these shifts is unsure by about that much, and those from the blank were mostly more negative than the measured ones.", "threshold_shift_of_all_cells_V": {"mean": -0.336, "standard_error": 0.064, "cells": 117, "mean_from_the_stack_with_no_layer": -0.076}, "left_out_of_the_mean_because": "the gap was under 0.2 eV", "r2SCAN": {"vacuum_step_hafnia_less_silica_eV": -2.38, "slab_gap_eV": 0.021, "highest_filled_state_shares": {"Si": 0.03, "O": 0.95, "Hf": 0.0, "U": 0.01, "B": 0.0}, "lowest_empty_state_shares": {"Si": 0.0, "O": 0.1, "Hf": 0.0, "U": 0.9, "B": 0.0}, "threshold_shift_V": 0.463, "largest_force_left_eV_per_angstrom": 0.193, "dopants": {"B": {"effective_coordination_number": 2.98, "oxygen_bond_angstrom": 1.372, "share_of_its_oxygens_on_Si": 0.33, "share_of_its_oxygens_on_Hf": 0.5}, "U": {"effective_coordination_number": 4.49, "oxygen_bond_angstrom": 2.021, "share_of_its_oxygens_on_Si": 0.12, "share_of_its_oxygens_on_Hf": 0.46}}, "Si_O_Si_bridges": 45, "oxygens_on_one_Si": 6, "O_O_bonds": 0}, "structure_from_the_learned_potentials": {"cell_angstrom": [10.5, 10.5, 30.0], "elements": "Si Si O O Si O Si O O O O O Si O O O Si O O O O Si O O Si O O O O O Si O O O O O O Si O O Si O O O Si O O O O O O Si O Si O O O Si O Si Si O Si Si Si Si Si O Si O Si O O O O Hf O Hf O O Hf O O Hf Hf Hf O Hf Hf O Hf O O O O O O O O Hf Hf O O O Hf Hf O Hf O O O O O Hf O O Hf Hf O O O Hf O O O O O Hf O O O Hf Hf O O O O Hf Hf Hf O O O O U O O O B B O O U O O O U O U O O O U O O O U O O O O O O", "tags": "11101100101010010100111100111001100011101110011100100000011110100000011022212222111112112111122221212221221222112112221111211121112221221121212111111111111111111111111111111", "positions_angstrom": [[9.579, 6.888, 11.499], [0.697, 4.254, 11.772], [9.638, 7.547, 10.024], [8.092, 8.083, 7.794], [0.218, 2.752, 9.151], [5.064, 4.106, 17.105], [3.524, 4.917, 7.819], [3.116, 3.634, 6.875], [0.252, 0.319, 12.585], [4.098, 6.416, 5.328], [4.215, 5.679, 11.9], [0.769, 2.7, 5.898], [0.684, 9.275, 12.6], [2.774, 8.664, 6.298], [2.64, 6.227, 7.461], [7.609, 1.42, 9.758], [5.498, 5.743, 5.96], [0.616, 4.008, 10.149], [1.29, 6.825, 5.372], [4.812, 10.078, 5.892], [3.343, 0.771, 10.892], [3.164, 5.47, 13.125], [0.1, 5.74, 11.975], [4.206, 3.186, 11.365], [6.309, 0.128, 6.086], [5.06, 5.32, 7.466], [2.913, 10.194, 15.992], [2.329, 6.878, 13.207], [3.541, 4.751, 9.431], [6.863, 2.955, 7.529], [2.055, 2.389, 6.855], [5.131, 2.012, 9.241], [1.386, 7.858, 17.89], [10.346, 6.828, 7.713], [1.585, 2.335, 8.413], [8.13, 5.674, 8.807], [10.41, 2.991, 12.434], [7.275, 0.697, 11.18], [4.59, 8.916, 11.247], [6.619, 6.899, 5.904], [9.986, 1.544, 11.833], [10.263, 1.598, 10.22], [6.351, 7.298, 10.135], [3.594, 10.123, 8.327], [2.75, 7.057, 6.067], [8.16, 6.071, 11.479], [6.109, 4.7, 10.323], [7.2, 9.577, 11.122], [6.418, 1.572, 5.327], [9.166, 7.465, 5.472], [8.434, 1.226, 12.155], [3.431, 10.082, 6.72], [10.021, 4.987, 5.961], [7.791, 7.989, 6.186], [2.642, 0.963, 6.357], [6.151, 4.342, 5.353], [6.517, 0.387, 7.671], [3.44, 9.918, 11.769], [1.252, 8.832, 14.115], [4.597, 1.761, 10.744], [4.528, 4.614, 10.705], [9.66, 3.036, 7.882], [7.174, 5.892, 10.167], [9.029, 7.041, 8.633], [10.364, 6.546, 6.102], [6.956, 3.012, 5.896], [6.589, 1.735, 8.556], [8.534, 3.008, 5.5], [9.867, 3.431, 6.307], [3.982, 5.326, 14.567], [6.105, 8.379, 11.33], [7.341, 9.453, 5.633], [5.818, 7.357, 24.667], [8.211, 9.106, 22.66], [3.011, 0.356, 24.615], [5.405, 3.956, 19.315], [5.489, 2.107, 22.856], [9.628, 0.353, 23.145], [5.818, 0.357, 24.667], [2.961, 9.107, 22.658], [0.025, 7.251, 19.272], [9.201, 0.417, 20.999], [4.005, 9.061, 19.131], [2.501, 1.999, 20.51], [10.491, 3.923, 19.426], [6.962, 9.106, 24.245], [6.432, 5.681, 19.061], [7.872, 2.037, 20.556], [4.376, 7.356, 23.14], [1.25, 2.513, 18.823], [2.678, 9.191, 20.622], [3.592, 1.637, 18.68], [6.256, 3.536, 13.657], [5.489, 5.606, 22.855], [2.96, 2.108, 22.658], [0.569, 0.353, 24.671], [2.96, 5.61, 22.658], [5.479, 0.041, 17.099], [8.259, 3.857, 24.619], [7.884, 5.68, 20.571], [1.714, 5.604, 24.245], [5.818, 3.858, 24.669], [0.239, 9.105, 22.857], [6.823, 7.452, 20.789], [6.963, 5.606, 24.246], [1.714, 2.104, 24.245], [4.009, 2.102, 15.659], [6.963, 2.105, 24.246], [0.568, 3.854, 24.673], [3.009, 3.856, 24.614], [1.545, 0.272, 20.565], [4.121, 7.251, 21.012], [8.21, 2.107, 22.661], [5.34, 7.413, 19.383], [1.56, 7.452, 20.63], [3.01, 7.357, 24.617], [9.626, 7.354, 23.146], [4.377, 3.857, 23.141], [4.078, 0.436, 20.976], [9.316, 3.792, 21.031], [6.745, 0.308, 20.681], [2.606, 5.566, 20.599], [0.238, 5.604, 22.859], [5.816, 1.182, 11.656], [4.461, 7.091, 17.042], [9.366, 7.377, 21.032], [0.238, 2.105, 22.86], [5.278, 0.284, 19.208], [4.048, 3.791, 20.84], [1.903, 7.185, 15.54], [0.57, 7.354, 24.67], [1.715, 9.103, 24.244], [9.626, 3.854, 23.146], [1.483, 3.846, 20.913], [8.259, 7.357, 24.62], [8.26, 0.355, 24.618], [7.314, 7.542, 16.857], [8.084, 9.2, 20.539], [4.378, 0.358, 23.142], [1.126, 9.126, 16.405], [5.489, 9.107, 22.855], [9.185, 8.766, 18.834], [8.21, 5.608, 22.66], [6.829, 3.896, 20.784], [5.843, 3.476, 15.385], [2.094, 4.347, 12.629], [4.369, 8.288, 14.633], [8.855, 2.624, 18.72], [1.878, 7.583, 14.245], [8.217, 2.19, 17.533], [8.243, 0.789, 17.332], [9.667, 9.079, 16.035], [7.853, 9.325, 16.972], [7.606, 3.003, 16.66], [1.275, 5.496, 18.977], [3.892, 5.61, 19.012], [5.853, 7.201, 14.777], [6.674, 9.206, 15.107], [4.784, 0.115, 15.153], [1.999, 9.162, 11.673], [1.076, 0.154, 17.647], [9.27, 5.627, 19.07], [2.228, 1.723, 17.021], [2.14, 4.297, 16.717], [6.221, 2.133, 19.089], [3.831, 10.438, 13.291], [3.039, 5.859, 16.96], [6.265, 1.318, 14.819], [6.574, 9.098, 18.922], [9.972, 8.21, 12.385], [6.857, 5.669, 15.07], [6.337, 7.67, 12.779], [1.058, 1.996, 15.672]]}, "structure_after_r2SCAN": {"cell_angstrom": [10.5, 10.5, 30.0], "elements": "Si Si O O Si O Si O O O O O Si O O O Si O O O O Si O O Si O O O O O Si O O O O O O Si O O Si O O O Si O O O O O O Si O Si O O O Si O Si Si O Si Si Si Si Si O Si O Si O O O O Hf O Hf O O Hf O O Hf Hf Hf O Hf Hf O Hf O O O O O O O O Hf Hf O O O Hf Hf O Hf O O O O O Hf O O Hf Hf O O O Hf O O O O O Hf O O O Hf Hf O O O O Hf Hf Hf O O O O U O O O B B O O U O O O U O U O O O U O O O U O O O O O O", "tags": "11101100101010010100111100111001100011101110011100100000011110100000011022212222111112112111122221212221221222112112221111211121112221221121212111111111111111111111111111111", "positions_angstrom": [[9.469, 6.877, 11.495], [0.537, 4.218, 11.745], [9.622, 7.538, 10.032], [8.092, 8.083, 7.794], [0.199, 2.719, 9.133], [4.605, 4.035, 16.901], [3.524, 4.917, 7.819], [3.116, 3.634, 6.875], [0.187, 0.294, 12.553], [4.098, 6.416, 5.328], [4.044, 5.681, 11.848], [0.769, 2.7, 5.898], [0.565, 9.237, 12.571], [2.774, 8.664, 6.298], [2.64, 6.227, 7.461], [7.576, 1.427, 9.778], [5.498, 5.743, 5.96], [0.523, 3.99, 10.133], [1.29, 6.825, 5.372], [4.812, 10.078, 5.892], [3.227, 0.763, 10.798], [2.964, 5.461, 13.031], [-0.054, 5.699, 11.984], [4.105, 3.152, 11.316], [6.309, 0.128, 6.086], [5.06, 5.32, 7.466], [2.565, 10.229, 15.968], [2.109, 6.816, 13.312], [3.48, 4.742, 9.417], [6.863, 2.955, 7.529], [2.055, 2.389, 6.855], [5.111, 2.015, 9.209], [0.914, 8.374, 18.237], [10.346, 6.828, 7.713], [1.585, 2.335, 8.413], [8.13, 5.674, 8.807], [10.246, 2.956, 12.397], [7.179, 0.652, 11.15], [4.449, 8.891, 11.115], [6.619, 6.899, 5.904], [9.89, 1.493, 11.792], [10.229, 1.553, 10.193], [6.228, 7.27, 10.017], [3.594, 10.123, 8.327], [2.75, 7.057, 6.067], [8.03, 6.113, 11.447], [6.035, 4.695, 10.336], [7.08, 9.537, 11.038], [6.418, 1.572, 5.327], [9.166, 7.465, 5.472], [8.352, 1.126, 12.139], [3.431, 10.082, 6.72], [10.021, 4.987, 5.961], [7.791, 7.989, 6.186], [2.642, 0.963, 6.357], [6.151, 4.342, 5.353], [6.517, 0.387, 7.671], [3.27, 9.866, 11.597], [1.093, 8.821, 14.101], [4.509, 1.735, 10.676], [4.447, 4.59, 10.688], [9.66, 3.036, 7.882], [7.092, 5.888, 10.106], [9.029, 7.041, 8.633], [10.364, 6.546, 6.102], [6.956, 3.012, 5.896], [6.589, 1.735, 8.556], [8.534, 3.008, 5.5], [9.867, 3.431, 6.307], [3.827, 5.258, 14.447], [5.968, 8.356, 11.196], [7.341, 9.453, 5.633], [5.173, 7.289, 24.414], [7.566, 9.038, 22.406], [2.366, 0.288, 24.361], [4.85, 3.83, 19.083], [4.844, 2.039, 22.602], [8.983, 0.285, 22.892], [5.173, 0.289, 24.414], [2.316, 9.04, 22.404], [-0.505, 7.206, 19.156], [8.602, 0.339, 20.746], [3.525, 9.013, 18.865], [1.948, 1.948, 20.242], [9.957, 3.912, 19.191], [6.317, 9.038, 23.991], [5.873, 5.568, 18.847], [7.325, 1.966, 20.312], [3.731, 7.289, 22.887], [0.821, 2.601, 18.495], [2.034, 9.085, 20.242], [3.144, 1.676, 18.443], [5.84, 3.556, 13.344], [4.844, 5.538, 22.602], [2.315, 2.04, 22.404], [-0.076, 0.286, 24.417], [2.315, 5.542, 22.405], [5.094, 0.016, 16.859], [7.614, 3.79, 24.366], [7.299, 5.58, 20.322], [1.069, 5.536, 23.992], [5.173, 3.79, 24.415], [-0.406, 9.037, 22.604], [6.227, 7.379, 20.541], [6.318, 5.538, 23.992], [1.069, 2.037, 23.992], [3.749, 2.051, 15.336], [6.318, 2.038, 23.992], [-0.077, 3.787, 24.42], [2.364, 3.789, 24.36], [0.98, 0.236, 20.242], [3.501, 7.189, 20.723], [7.565, 2.04, 22.407], [4.788, 7.327, 19.122], [0.928, 7.327, 20.587], [2.365, 7.289, 24.363], [8.981, 7.286, 22.892], [3.732, 3.79, 22.888], [3.474, 0.373, 20.699], [8.722, 3.738, 20.778], [6.14, 0.23, 20.473], [2.031, 5.518, 20.347], [-0.407, 5.537, 22.605], [5.706, 1.126, 11.607], [4.361, 6.937, 16.854], [8.747, 7.324, 20.788], [-0.407, 2.037, 22.607], [4.731, 0.23, 19.002], [3.456, 3.723, 20.591], [1.68, 7.243, 15.658], [-0.075, 7.286, 24.417], [1.07, 9.035, 23.991], [8.981, 3.786, 22.893], [0.885, 3.796, 20.669], [7.614, 7.289, 24.366], [7.615, 0.287, 24.364], [7.05, 7.418, 16.604], [7.467, 9.126, 20.316], [3.733, 0.29, 22.889], [0.81, 9.165, 16.426], [4.844, 9.04, 22.601], [8.651, 8.738, 18.64], [7.565, 5.541, 22.407], [6.237, 3.792, 20.562], [5.597, 3.329, 15.092], [1.943, 4.299, 12.584], [4.165, 8.23, 14.567], [8.401, 2.568, 18.513], [1.671, 7.574, 14.332], [7.805, 2.104, 17.343], [7.857, 0.728, 17.15], [9.382, 8.908, 15.984], [7.534, 9.238, 16.823], [7.211, 2.933, 16.453], [0.696, 5.533, 18.737], [3.347, 5.553, 18.764], [5.706, 7.15, 14.64], [6.446, 9.198, 14.966], [4.444, 0.039, 14.994], [1.846, 9.079, 11.589], [0.468, 0.414, 17.224], [8.705, 5.579, 18.861], [1.814, 1.844, 16.712], [1.784, 4.236, 16.381], [5.763, 2.045, 18.822], [3.58, 10.366, 13.158], [2.993, 5.608, 16.611], [5.999, 1.33, 14.601], [6.084, 9.03, 18.632], [9.834, 8.188, 12.401], [6.66, 5.571, 14.74], [6.153, 7.649, 12.659], [0.836, 2.046, 15.222]]}, "run_times": ["melt and quench of 2 cells with the learned potential PET-MAD, 64 runs (173 atoms): 2,401 to 6,276 s each on 4 vCPUs (AMD EPYC, Intel Xeon).", "r²SCAN relaxation, 126 runs (173 atoms): 574 to 7,458 s each on 16 vCPUs (AMD EPYC, Intel Xeon).", "HSE06 single point, 4 runs (173 atoms): 693 to 2,666 s each on 16 vCPUs (AMD EPYC, Intel Xeon)."]}